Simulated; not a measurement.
{"formula": "ScAuZnGa", "space_group": "F-43m", "property": "relaxed structure and formation energy", "method": {"name": "r²SCAN", "program": "our DFT code", "known_error": "On alloys and other crystals with few anions or none in our tests, it missed measured formation enthalpies by 0.05 eV per atom and volumes by 1.5% on average. Its competing phases and elements may have used any of our builds. Put on one zero, their energies agreed within 0.13 meV per atom in nine of ten, but about one magnetic run in fifty ended in another state."}, "notes": ["A learned potential took the relaxation's first steps, and DFT finished it. No distortion of lower symmetry was looked for, except any that an order of spins or orbitals brings, so the crystal may be unstable against one.", "The values with spin–orbit coupling rest on a further run, with no atom moved. All the others leave it out. In our tests on six compounds, our DFT code and VASP differed by 0.01 eV per atom on average in the coupling's effect on the formation energy.", "The hull is built from a list of measured and predicted phases of these elements, in the same method. Most of those were relaxed by a learned potential and then loosely by DFT, which in a few left the potential's cell as it was.", "In our tests the cohesive energies of 22 transition metals missed by 0.4 eV per atom on average, and a compound carries its elements' errors in proportion.", "The states at the Fermi level are averaged over about 0.1 eV.", "The formation energy is relative to hcp Sc (ferromagnetic in r²SCAN, unlike the real metal; the moments lower that metal by about 40 meV per Sc atom), fcc Au, hcp Zn and α-Ga.", "Our list of phases has no other structure of this formula, so none was compared."], "structure": {"cell": {"a": 6.48}, "sites": [["Sc", "4a", 0, 0, 0], ["Au", "4c", 0.25, 0.25, 0.25], ["Zn", "4b", 0.5, 0.5, 0.5], ["Ga", "4d", 0.75, 0.75, 0.75]], "relaxed_in": "r²SCAN", "before_relaxation": {"source": "a calculated one from the Alexandria database", "space_group": "F-43m", "cell": {"a": 6.54}, "sites": [["Sc", "4a", 0, 0, 0], ["Au", "4c", 0.25, 0.25, 0.25], ["Zn", "4b", 0.5, 0.5, 0.5], ["Ga", "4d", 0.75, 0.75, 0.75]]}}, "values": {"formation_energy_eV_per_atom": -0.501, "energy_above_hull_meV_per_atom": 114, "cohesive_energy_eV_per_atom": 3.44, "band_gap_eV": 0.0, "states_at_fermi_level_per_eV_per_atom": 0.27, "unenhanced_sommerfeld_coefficient_mJ_per_K2_per_mol_of_atoms": 0.63, "density_g_per_cm3": 9.2, "volume_Å3_per_atom": 17.0, "magnetic_order": "none", "formation_energy_with_spin_orbit_eV_per_atom": -0.513, "band_gap_with_spin_orbit_eV": 0.0, "states_at_fermi_level_with_spin_orbit_per_eV_per_atom": 0.28, "dimensions_of_bonding": 3, "is_polar": false, "nearest_neighbours_Å": {"Au–Zn": 2.81, "Sc–Au": 2.81, "Sc–Ga": 2.81}, "neighbours": {"Sc": "4 Au at 2.81 Å, 4 Ga at 2.81 Å and 6 Zn at 3.24 Å", "Au": "4 Sc at 2.81 Å, 4 Zn at 2.81 Å and 6 Ga at 3.24 Å", "Zn": "4 Au at 2.81 Å, 4 Ga at 2.81 Å and 6 Sc at 3.24 Å", "Ga": "4 Sc at 2.81 Å, 4 Zn at 2.81 Å and 6 Au at 3.24 Å"}, "lowest_mixture_of_other_formulas": [{"formula": "ScAuGa", "space_group": "Imm2", "share_of_atoms": 0.66, "formation_energy_eV_per_atom": -0.805, "structure_is_by_analogy": true}, {"formula": "Sc2Zn17", "space_group": "R-3m", "share_of_atoms": 0.172, "formation_energy_eV_per_atom": -0.212, "structure_is_by_analogy": true}, {"formula": "AuZn3", "space_group": "Pm-3n", "share_of_atoms": 0.12, "formation_energy_eV_per_atom": -0.18, "structure_is_from": "the Materials Project"}, {"formula": "Sc2ZnGa5", "space_group": "Pbam", "share_of_atoms": 0.048, "formation_energy_eV_per_atom": -0.519, "structure_is_from": "Alexandria"}], "energy_above_that_mixture_meV_per_atom": 114}, "notes_on_the_results": {"notes": ["No lower state came from starting with parallel spins."]}, "run_times": {"relaxation_and_ground_state": ["The learned potential PET-MAD, first guess at the structure, which DFT may not use (4 atoms): 12 s on 4 vCPUs (Intel Xeon).", "Our DFT code, r²SCAN single point, 4 runs (4 atoms): from 5 s (5×5×5 k-mesh, spin-polarised) to 7 s (8×8×8 k-mesh, spin-polarised, light settings) on 4 vCPUs (AMD EPYC), summing to 23 s.", "Our DFT code, r²SCAN relaxation, 2 runs (4 atoms): 9 s (8×8×8 k-mesh, 5 steps) and 20 s (15×15×15 k-mesh, 4 steps) on 4 vCPUs (AMD EPYC).", "Our DFT code, r²SCAN single point with band energies (4 atoms, 9×9×9 k-mesh, bands at 108 k-points): 6 s on 4 vCPUs (AMD EPYC).", "Our DFT code, r²SCAN single point with density of states (4 atoms, 2,000 k-points): 9 s on 4 vCPUs (AMD EPYC).", "Our DFT code, r²SCAN+SOC single point with density of states (4 atoms, 2,000 k-points): 12 s on 16 vCPUs (AMD EPYC).", "Together these used 8.5 vCPU-minutes."]}}